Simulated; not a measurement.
{"formula": "YSc2Mg5", "space_group": "I4/mmm", "property": "orbital make-up of the electronic states", "method": {"name": "r²SCAN, with Löwdin's projections of the states", "program": "our DFT code", "known_error": "In our tests on 61 crystals, our DFT code and VASP agreed within 0.05 eV on a centre and 1 point on a share nine times in ten, but another choice of orbitals often changes a share by 10 to 60% of itself, and typically moves a centre by 0.1 eV, or by 0.3 for an early metal's d and 0.7 for a metal's p."}, "notes": ["Our DFT code projects the states on free atoms' orbitals, made orthogonal by Löwdin's method, and our own script averages over energy, so counts and shares are approximate.", "A shell's centre is the mean energy of the middle 80% of its filled states, over all its element's atoms, and its marks are the means around their 10% and 90% points. Its count includes its share of the bonds, so a formally empty shell has one too.", "Energies are from the Fermi level, and states are counted down to −17 eV. A shell may have gaps between its marks, so its centre is a mean and needn't be a level. Weight in a distant band can pull a mark far out, and the centre too.", "Densities of states are of both spins, and are converged to about 5%, except beside narrow peaks and in dips. Those at the Fermi level are averaged over about 0.1 eV, so beside a steep edge they take in its tail.", "The rest of the states lies in shells that aren't named, such as most elements' outer s, or in no orbital, as between the atoms. Most metals' empty p shells aren't projected on, so their neighbours' counts and shares take in part of that weight.", "The d shells of Y and Sc are wide enough to take in part of the neighbours' states, so their weight in the filled states and at the Fermi level can be too high."], "caution": "The crystal's structure or ground state is in some doubt; see the notes after the results.", "structure": {"cell": {"a": 5.138, "c": 14.533}, "sites": [["Y", "2a", 0, 0, 0], ["Sc", "4e", 0, 0, 0.2555], ["Mg", "2b", 0, 0, 0.5], ["Mg", "8g", 0, 0.5, 0.1294]], "relaxed_in": "r²SCAN", "starting_structure": "a calculated one from the Alexandria database"}, "values": {"filled_shells": {"Y 4d": {"electrons_per_atom": 3.0, "centre_eV": -1.17, "lower_mark_eV": -3.0, "upper_mark_eV": -0.3}, "Sc 3d": {"electrons_per_atom": 2.1, "centre_eV": -0.95, "lower_mark_eV": -2.5, "upper_mark_eV": -0.2}}, "states_at_the_fermi_level_per_eV_per_atom": 0.54, "mean_states_per_eV_per_atom_in_ranges_from_the_fermi_level": {"−1.5 to 0 eV": 0.72, "−0.3 to 0 eV": 0.69, "0 to 0.3 eV": 0.6, "0 to 1.5 eV": 0.71}, "shares_at_the_fermi_level_percent": {"Sc 3d": 47, "Y 4d": 21, "the rest": 31}, "states_at_the_fermi_level_per_eV_per_atom_of_its_element": {"Y 4d": 0.92, "Sc 3d": 1.02}}, "ground_state": {"method": "r²SCAN", "program": "our DFT code", "energy_above_hull_meV_per_atom": 6, "magnetic_order": "ferromagnetic"}, "notes_on_the_results": {"notes": ["Within 1.5 eV of the Fermi level the density of states, per eV and atom and averaged over about 0.1 eV, is highest (1.09) at the upper end of that range. Within 1.5 eV of the Fermi level it is lowest (0.43) at the lower end of that range.", "The remaining notes are on the crystal's structure and ground state.", "DFT often gives a metal weak moments that the real one lacks, so this one's may not be real."]}, "run_times": {"this_property": ["Our DFT code, r²SCAN single point with density of states (8 atoms, 8×8×8 k-mesh, 14×14×14 k-mesh for the density of states, spin-polarised): 61 s on 16 vCPUs (AMD EPYC)."]}}